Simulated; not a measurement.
{"film": "amorphous InGaZnO₄ (cooled at 3 K/ps)", "defect": "none", "method": "Plane-wave PAW DFT in VASP 6.6.1, with the potentials In_d, Ga_d_GW, Zn, O and H, at 450 eV, in a periodic amorphous cell of about 72 metal atoms, made self-consistent at the one k-point (¼, ¼, ¼). Each run begins with a rough one in PBEsol, which in a charged cell gives a BRMIX warning, as it starts from neutral atoms. Every run is a single point at a structure that r²SCAN relaxed in our DFT code, in a cell that a learned potential had quenched. r²SCAN and LAK are meta-GGAs, and HSE06 is a screened hybrid. A shift is a core electron's binding energy, as XPS sees it, less its element's mean in the perfect cell. An initial-state shift has no hole, and is that of the depth of r²SCAN's 1s level, for the metals too. A shift with the hole comes from the cost in total energy of taking an electron from one atom's O 1s, In 3d, Ga 2p or Zn 2p shell and out of the cell, while the valence electrons relax, without spin, and the atoms and the other core electrons are held. That cost less the 1s level's depth is set against its mean over eight O, or two atoms of that metal, drawn at random from the perfect cell, and the difference is added to the initial-state shift. So a cell's drawn atoms of one element have the same mean shift in every method, and the methods' agreement on the metals is partly by construction. The crystals were relaxed in r²SCAN in VASP, and then run likewise. In, Ga and Zn count as bonded to O within 2.65, 2.35 and 2.5 Å, and to H within 2.45, 2.2 and 2.25, and H to O within 1.3.", "film's_making": "The film is modelled by 8 cubic, periodic and stoichiometric cells of 168 atoms, with no surface and no hydrogen of their own. A learned potential cooled each from a melt, at 3 K/ps from 1,900 to 700 K, at no pressure. r²SCAN relaxed the cells to zero pressure, though a cube keeps a shear stress of about 1 GPa, and aged them: it put a vacancy (neutral, and +2) or a proton at each O, or a hydride beside each metal atom, relaxed, undid that and relaxed again, and kept any form that was over 0.04 eV lower with no O–O or metal–metal bond. A wider search can still find lower ones. A sputtered or ALD film isn't made so, and its structure may differ.", "known_errors": "An initial-state shift can have the wrong sign beside a defect: in our first 450 or so defects, r²SCAN's hole added 0.4 to 1.0 eV at a hydroxyl, and took 0.3 to 1.0 eV from a metal with trapped electrons, 0.2 ± 0.1 from a hydride's metal and 0.1 ± 0.2 from an O beside a vacancy. Beside a charged defect that was alone, with no free carriers, the shifts would be roughly 0.2 eV higher for each positive charge and lower for each negative one, which can be 100% of them, and that isn't added. The few drawn atoms leave the zero of the shifts with a hole unsure by about 0.04 eV, or 8% of a shift of 0.5 eV. In five defects' cells, a cutoff of 600 eV or four k-points moved r²SCAN's shifts by at most 0.01 eV, or 2% of their mean size. Between gases, such shifts were within about 5% of those of PySCF with all electrons, though each metal had only two or three gases. No larger cell was tried, and no second code has repeated a film.", "lab_check": "Against hydroxyls' measured O 1s shifts in eight crystalline hydroxides and oxyhydroxides, r²SCAN's were 14% (0.16 eV) off on average, mostly too small, which passes our bar of 25%. LAK's and HSE06's were 12% off. In amorphous InGaZnO₄, ZnGa₂O₄ and ZnAl₂O₄, seven separations of O 1s from a metal's line, less the same in that metal's own oxide, were 92% (0.23 eV) off in r²SCAN, which misses that bar, though the sources themselves scatter by 0.1 to 0.3 eV. The shifts of metal–metal bonds in GaSe and InSe had the right sign and were 33% too small, but are too few for a test. No shift at a vacancy or a hydride was checked.", "series": "XPS shifts: perfect cells of amorphous InGaZnO₄ (cooled at 3 K/ps)", "cell": {"name": "cell 5", "atoms": "In24 Ga24 Zn24 O96", "side_Å": 12.88, "film's_density_g/cm³": 5.88}, "atoms": [{"line": "In 3d of atom 2", "neighbours": "O at 2.09, 2.14, 2.19, 2.19, 2.29 and 2.32 Å; nearest metal Zn at 2.93 Å", "initial-state_shift_in_r²SCAN_eV": -0.05, "shift_with_the_hole_eV": {"r²SCAN": -0.08, "LAK": -0.06, "HSE06": -0.08}}, {"line": "In 3d of atom 22", "neighbours": "O at 2.03, 2.09, 2.11, 2.19 and 2.27 Å; nearest metal Zn at 3.07 Å", "initial-state_shift_in_r²SCAN_eV": -0.19, "shift_with_the_hole_eV": {"r²SCAN": -0.16, "LAK": -0.18, "HSE06": -0.16}}, {"line": "Ga 2p of atom 24", "neighbours": "O at 1.82, 1.82, 1.84 and 1.87 Å; nearest metal Zn at 2.99 Å", "initial-state_shift_in_r²SCAN_eV": -0.56, "shift_with_the_hole_eV": {"r²SCAN": -0.54, "LAK": -0.54, "HSE06": -0.57}}, {"line": "Ga 2p of atom 44", "neighbours": "O at 1.82, 1.85, 1.85 and 1.88 Å; nearest metal Zn at 2.85 Å", "initial-state_shift_in_r²SCAN_eV": 0.0, "shift_with_the_hole_eV": {"r²SCAN": -0.02, "LAK": -0.02, "HSE06": 0.0}}, {"line": "Zn 2p of atom 51", "neighbours": "O at 1.87, 1.92, 1.98 and 2.04 Å; nearest metal Zn at 3.11 Å", "initial-state_shift_in_r²SCAN_eV": -0.6, "shift_with_the_hole_eV": {"r²SCAN": -0.59, "LAK": -0.61, "HSE06": -0.6}}, {"line": "Zn 2p of atom 69", "neighbours": "O at 1.90, 1.90, 2.04 and 2.13 Å; nearest metal Ga at 2.91 Å", "initial-state_shift_in_r²SCAN_eV": 0.09, "shift_with_the_hole_eV": {"r²SCAN": 0.08, "LAK": 0.1, "HSE06": 0.09}}, {"line": "O 1s of atom 77", "neighbours_(and_how_many_O_each_metal_has)": "Zn at 1.87 Å (4 O), Ga at 1.93 Å (5 O), In at 2.09 Å (5 O)", "initial-state_shift_in_r²SCAN_eV": -0.27, "shift_with_the_hole_eV": {"r²SCAN": -0.35, "LAK": -0.36, "HSE06": -0.37}}, {"line": "O 1s of atom 94", "neighbours_(and_how_many_O_each_metal_has)": "Zn at 2.03 Å (5 O), In at 2.11 Å (5 O), In at 2.19 Å (6 O), Zn at 2.21 Å (5 O)", "initial-state_shift_in_r²SCAN_eV": -0.47, "shift_with_the_hole_eV": {"r²SCAN": -0.82, "LAK": -0.85, "HSE06": -0.83}}, {"line": "O 1s of atom 108", "neighbours_(and_how_many_O_each_metal_has)": "Ga at 1.82 Å (4 O), Zn at 2.03 Å (4 O), In at 2.10 Å (6 O)", "initial-state_shift_in_r²SCAN_eV": 0.0, "shift_with_the_hole_eV": {"r²SCAN": -0.04, "LAK": -0.05, "HSE06": -0.05}}, {"line": "O 1s of atom 114", "neighbours_(and_how_many_O_each_metal_has)": "Ga at 1.85 Å (4 O), Ga at 1.88 Å (4 O), Ga at 1.89 Å (4 O)", "initial-state_shift_in_r²SCAN_eV": 0.33, "shift_with_the_hole_eV": {"r²SCAN": 0.58, "LAK": 0.58, "HSE06": 0.6}}, {"line": "O 1s of atom 148", "neighbours_(and_how_many_O_each_metal_has)": "Ga at 1.81 Å (4 O), Ga at 1.89 Å (4 O), In at 2.15 Å (6 O)", "initial-state_shift_in_r²SCAN_eV": 0.26, "shift_with_the_hole_eV": {"r²SCAN": 0.39, "LAK": 0.42, "HSE06": 0.4}}, {"line": "O 1s of atom 153", "neighbours_(and_how_many_O_each_metal_has)": "Ga at 1.83 Å (4 O), In at 2.05 Å (5 O), In at 2.23 Å (6 O)", "initial-state_shift_in_r²SCAN_eV": -0.28, "shift_with_the_hole_eV": {"r²SCAN": -0.33, "LAK": -0.33, "HSE06": -0.33}}, {"line": "O 1s of atom 164", "neighbours_(and_how_many_O_each_metal_has)": "Ga at 1.79 Å (4 O), Zn at 1.90 Å (4 O), In at 2.15 Å (6 O)", "initial-state_shift_in_r²SCAN_eV": 0.0, "shift_with_the_hole_eV": {"r²SCAN": 0.11, "LAK": 0.1, "HSE06": 0.1}}, {"line": "O 1s of atom 165", "neighbours_(and_how_many_O_each_metal_has)": "Ga at 1.88 Å (4 O), Ga at 1.90 Å (5 O), In at 2.10 Å (5 O)", "initial-state_shift_in_r²SCAN_eV": 0.14, "shift_with_the_hole_eV": {"r²SCAN": 0.18, "LAK": 0.21, "HSE06": 0.2}}], "initial-state_shifts_of_all_its_atoms_in_r²SCAN_eV": {"In": {"atoms": 24, "standard_deviation": 0.31, "least": -0.67, "most": 0.79, "mean_by_neighbours,_where_three_or_more_have_them": {"the 14 with 5 O": 0.07, "the 9 with 6 O": -0.2}}, "Ga": {"atoms": 24, "standard_deviation": 0.24, "least": -0.56, "most": 0.52, "mean_by_neighbours,_where_three_or_more_have_them": {"the 19 with 4 O": 0.02, "the 4 with 5 O": -0.1}}, "Zn": {"atoms": 24, "standard_deviation": 0.27, "least": -0.6, "most": 0.55, "mean_by_neighbours,_where_three_or_more_have_them": {"the 15 with 4 O": 0.07, "the 9 with 5 O": -0.11}}, "O": {"atoms": 96, "standard_deviation": 0.34, "least": -0.87, "most": 0.79, "mean_by_neighbours,_where_three_or_more_have_them": {"the 7 with Ga2Zn": -0.1, "the 3 with Ga2Zn2": 0.21, "the 3 with GaZn2": -0.11, "the 4 with In2Ga": -0.17, "the 10 with In2GaZn": -0.02, "the 3 with In2Zn": -0.62, "the 6 with In2Zn2": -0.24, "the 6 with In3Ga": 0.27, "the 3 with In3Zn": 0.02, "the 10 with InGa2": 0.2, "the 18 with InGaZn": -0.06, "the 8 with InGaZn2": 0.3, "the 3 with InZn3": -0.09}}}, "mean_binding_energy_of_O_1s_less_a_metal_line's,_less_the_same_in_its_crystalline_oxide_eV": {"In 3d, against In₂O₃": {"r²SCAN": 0.18, "LAK": 0.18, "HSE06": 0.16}, "Ga 2p, against β-Ga₂O₃": {"r²SCAN": -0.25, "LAK": -0.2, "HSE06": -0.24}, "Zn 2p, against ZnO": {"r²SCAN": -0.17, "LAK": -0.13, "HSE06": -0.11}}, "mean_seconds_for_one_hole_on_16_vCPUs,_with_the_last_two_starting_from_r²SCAN's_orbitals": {"the start in PBEsol": 276, "r²SCAN": 456, "LAK": 466, "HSE06": 2735}, "run_times": ["r²SCAN ground state, with core levels and field gradients, in VASP (168 atoms): 863 s on 16 vCPUs (AMD EPYC).", "single points with a core hole in r²SCAN, then LAK, then HSE06, in VASP, 14 runs (168 atoms): 3,137 to 5,782 s each on 16 vCPUs (AMD EPYC, Intel Xeon).", "LAK ground state, with core levels and field gradients, in VASP (168 atoms): 1,425 s on 16 vCPUs (Intel Xeon).", "HSE06 ground state, with core levels and field gradients, in VASP (168 atoms): 4,230 s on 16 vCPUs (Intel Xeon)."]}